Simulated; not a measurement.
{"series": "Loss of Cl from SiClₙ as a radical, in the gas", "what_changes": "the number of ligands, n", "about": "These values are gathered from the members' own records, and the series may have further members that aren't given here. A pair of members is compared in the methods that have both. The methods disagree on it if two put it in opposite orders, each by more than any stated margin, and it's otherwise too close to tell if one is within that margin. Signs are counted likewise. A percentage is null where the mean size is within the margin. Agreement between methods doesn't show that they're right.", "quantities": [{"quantity": "the reaction's enthalpy at 298 K, in kJ/mol", "methods_and_checks": ["Single points, in Gaussian bases, on PBE0-D3(BJ) structures, with shared vibrational and spin–orbit terms. CCSD(T) is in a triple-zeta basis, with MP2's correction to quadruple zeta. A member may never have been made. The check that follows covers only the members that are marked as within it. On 36 measured main-group bond enthalpies (nearly all to H, halogens or alkyls, and none of them to Ga or In), ωB97M-V is off by a mean of 10 kJ/mol (3.1%), and passes the marks that were set beforehand."], "members": [{"member": "SiCl4", "note": "It's within the check.", "ωB97M-V": 462.3, "PBE0-D3(BJ)": 443.7, "r²SCAN-D4": 441.7, "ωB97M(2)": 458.3, "CCSD(T)": 452.2}, {"member": "SiCl3", "note": "It's within the check.", "ωB97M-V": 265.4, "PBE0-D3(BJ)": 293.0, "r²SCAN-D4": 307.1, "ωB97M(2)": 267.9, "CCSD(T)": 267.5}, {"member": "SiCl2", "note": "It's within the check.", "ωB97M-V": 443.6, "PBE0-D3(BJ)": 430.3, "r²SCAN-D4": 433.2, "ωB97M(2)": 436.3, "CCSD(T)": 425.9}, {"member": "SiCl", "note": "It's within the check.", "ωB97M-V": 434.1, "PBE0-D3(BJ)": 429.4, "r²SCAN-D4": 432.0, "ωB97M(2)": 421.6, "CCSD(T)": 413.7}], "agreement": {"margin": 4.0, "all methods": {"on_each_member's_sign": {"agree": 4, "disagree": 0}, "on_each_pair's_order": {"agree": 5, "disagree": 0, "too_close_to_tell": 1}}, "PBE0-D3(BJ) against ωB97M-V": {"on_each_member's_sign": {"agree": 4, "disagree": 0}, "on_each_pair's_order": {"agree": 5, "disagree": 0, "too_close_to_tell": 1}, "mean_difference": -2.25, "mean_absolute_difference_as_percent_of_the_mean_size": 4.0, "mean_absolute_difference_in_changes_between_members_as_percent_of_their_mean_size": 24.5}, "r²SCAN-D4 against ωB97M-V": {"on_each_member's_sign": {"agree": 4, "disagree": 0}, "on_each_pair's_order": {"agree": 5, "disagree": 0, "too_close_to_tell": 1}, "mean_difference": 2.15, "mean_absolute_difference_as_percent_of_the_mean_size": 4.7, "mean_absolute_difference_in_changes_between_members_as_percent_of_their_mean_size": 32.5}, "ωB97M(2) against ωB97M-V": {"on_each_member's_sign": {"agree": 4, "disagree": 0}, "on_each_pair's_order": {"agree": 6, "disagree": 0}, "mean_difference": -5.33, "mean_absolute_difference_as_percent_of_the_mean_size": 1.6, "mean_absolute_difference_in_changes_between_members_as_percent_of_their_mean_size": 8.0}, "CCSD(T) against ωB97M-V": {"on_each_member's_sign": {"agree": 4, "disagree": 0}, "on_each_pair's_order": {"agree": 6, "disagree": 0}, "mean_difference": -11.5, "mean_absolute_difference_as_percent_of_the_mean_size": 3.1, "mean_absolute_difference_in_changes_between_members_as_percent_of_their_mean_size": 12.5}}}, {"quantity": "the length of the bond that breaks, in Å", "methods_and_checks": ["Relaxed in PBE0-D3(BJ), in the DFT code. On 33 measured gas-phase bond lengths, PBE0-D3(BJ) is off by a mean of 0.009 Å (0.5%), and passes the marks that were set beforehand."], "members": [{"member": "SiCl4", "PBE0-D3(BJ)": 2.022}, {"member": "SiCl3", "PBE0-D3(BJ)": 2.043}, {"member": "SiCl2", "PBE0-D3(BJ)": 2.078}, {"member": "SiCl", "PBE0-D3(BJ)": 2.068}]}]}